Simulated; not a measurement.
{"formula": "MnRh3Al4", "space_group": "Pmmm", "property": "phonon-limited electrical resistivity", "method": {"name": "An attempt at harmonic phonons and their coupling to each spin's electrons by linear response in PBEsol, without spin–orbit coupling", "program": "dft", "known_error": "It leaves out magnons and disorder of the spins, and in our tests it gave 0.24 to 0.79 times the measured resistivities of seven magnets that are ordered at 300 K, and Fe's current a polarisation of 21%, against 77% measured in a film (arXiv:2412.20531)."}, "notes": ["It's in PBEsol since we don't run r²SCAN's linear response on magnets.", "The remaining notes are on the crystal's structure and ground state.", "r²SCAN can give a metal moments that are too large, or that the real one lacks, and can choose the wrong order."], "caution": "Some of these results are doubtful; see the notes after them.", "values": {"resistivity_300K_microohm_cm": null}, "structure": {"cell": {"a": 2.992, "b": 4.22, "c": 8.463}, "sites": [["Mn", "1a", 0, 0, 0], ["Rh", "1c", 0, 0, 0.5], ["Rh", "2r", 0, 0.5, 0.2478], ["Al", "1f", 0.5, 0.5, 0], ["Al", "1h", 0.5, 0.5, 0.5], ["Al", "2s", 0.5, 0, 0.254]], "relaxed_in": "r²SCAN", "starting_structure": "a calculated one from the Alexandria database"}, "ground_state": {"method": "r²SCAN", "program": "dft", "energy_above_hull_meV_per_atom": 39, "magnetic_order": "antiferromagnetic"}, "notes_on_the_results": {"notes": ["No value is given. PBEsol loses or turns 56% of its moments, so the response would be of another state than the ground state's. Either state may be the real one.", "Its phonons are real at the calculated wavevectors but come out imaginary between them, which can be a sign of a nearly unstable crystal, or only of interpolating a magnet's phonons. One such is 3.8i meV, at q = (0.42, 0, 0) in the reciprocal axes of the cell that is given, as folded into the magnetic cell's zone, which may be a real instability or the interpolation's fault. There were 2 runs, in which the phonons' mesh, the k-points and the Fermi surface's mesh stood for supercells of the following widths. At 12, 36 and 95 Å, some phonons came out imaginary between the calculated wavevectors. At 15, 30 and 118 Å, the same happened. No larger mesh was tried, by our limits on a calculation's memory and time.", "The run wasn't on the structure given, but on the one to which it relaxes again in PBEsol."]}, "run_times": {"this_property": ["PBEsol single point (16 atoms, 40 k-points, spin-polarised): 15 s on 4 vCPUs (Intel Xeon).", "PBEsol single point (16 atoms, 420 k-points, spin-polarised): 18 s on 16 vCPUs (Intel Xeon).", "PBEsol relaxation (16 atoms, 216 k-points, spin-polarised, 6 steps): 17 s on 16 vCPUs (Intel Xeon).", "PBEsol DFPT electron–phonon coupling with its ground state and Boltzmann resistivity, stopped early after an imaginary phonon, 2 runs (16 atoms, spin-polarised): 48 min (162 k-points, 6-point q-mesh) and 69 min (96 k-points, 12-point q-mesh) on 60 vCPUs (Intel Xeon).", "Together these used 117 vCPU-hours."]}}